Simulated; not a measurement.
{"formula": "Ca2I3Cl", "space_group": "C2/m", "property": "electric field gradients and quadrupole couplings", "method": {"name": "r²SCAN+rVV10", "program": "dft", "known_error": "In our tests on 74 crystals, 83 quadrupole couplings of various elements lay typically 10% from the measured ones, and within 25% four times in five, though small ones can be far off."}, "notes": ["The gradients are for atoms at rest. Vzz is the tensor's principal value of largest size. A coupling is the size of eQVzz/h, for the isotope's tabulated quadrupole moment Q (Stone, IAEA, INDC(NDS)-0833, 2021). A site's number counts its element's sites in the structure's order.", "Spin–orbit coupling is left out, which can move the gradients at and beside I. In our tests it moved some heavy elements' by next to nothing, and Bi's in Bi₂Se₃ by over half.", "The remaining notes are on the crystal's structure and ground state.", "The gap of a halide in r²SCAN+rVV10 is typically 25 to 35% too narrow, by our tests.", "With spin–orbit coupling a gap in r²SCAN+rVV10 is usually too narrow, so it needn't be nearer the real one than the gap without."], "caution": "The crystal's structure or ground state is in some doubt; see the notes after the results.", "structure": {"cell": {"a": 18.51, "b": 4.377, "c": 15.073, "beta": 131.35}, "sites": [["Ca", "4i", 0.2508, 0, 0.3721], ["Ca", "4i", 0.2442, 0, 0.8654], ["I", "4i", 0.1231, 0, 0.9384], ["I", "4i", 0.1188, 0, 0.4382], ["I", "4i", 0.3815, 0, 0.814], ["Cl", "4i", 0.3434, 0, 0.2856]], "relaxed_in": "r²SCAN+rVV10", "starting_structure": "a calculated one from the Alexandria database"}, "values": {"sites": {"Ca1": {"Vzz_1e21_V_per_m2": 0.37, "asymmetry": 0.63, "isotope": "43Ca", "quadrupole_coupling_size_MHz": 0.367, "highest_NQR_line_MHz": 0.075}, "Ca2": {"Vzz_1e21_V_per_m2": 1.03, "asymmetry": 0.07, "isotope": "43Ca", "quadrupole_coupling_size_MHz": 1.01, "highest_NQR_line_MHz": 0.217}, "I1": {"Vzz_1e21_V_per_m2": -2.68, "asymmetry": 0.77, "isotope": "127I", "quadrupole_coupling_size_MHz": 44.6, "highest_NQR_line_MHz": 12.3}, "I2": {"Vzz_1e21_V_per_m2": 1.7, "asymmetry": 0.41, "isotope": "127I", "quadrupole_coupling_size_MHz": 28.2, "highest_NQR_line_MHz": 8.21}, "I3": {"Vzz_1e21_V_per_m2": 1.26, "asymmetry": 0.06, "isotope": "127I", "quadrupole_coupling_size_MHz": 21.0, "highest_NQR_line_MHz": 6.3}, "Cl": {"Vzz_1e21_V_per_m2": -2.8, "asymmetry": 0.4, "Vzz_axis": "at 66° to its shortest bond (to Ca)", "isotope": "35Cl", "quadrupole_coupling_size_MHz": 5.54, "highest_NQR_line_MHz": 2.84}}}, "ground_state": {"method": "r²SCAN+rVV10", "program": "dft", "energy_above_hull_meV_per_atom": 24, "magnetic_order": "none"}, "notes_on_the_results": {"notes": ["By Löwdin's projections, Cl's p orbital along the axis of Vzz holds 1.88 electrons, and the two across it 1.84 each on average. These counts move charge from anions to cations, so they compare only between sites with like neighbours, and to about 0.03 electron. In our tests an imbalance of under 0.2 electron followed the gradient poorly.", "The remaining notes are on the crystal's structure and ground state.", "The crystal's relaxation moved far from the starting structure."]}, "run_times": {"this_property": ["r²SCAN+rVV10 single point with electric field gradients (12 atoms, 96 k-points): 16 s on 16 vCPUs (Intel Xeon).", "r²SCAN+rVV10 single point (12 atoms, 96 k-points): 25 s on 16 vCPUs (Intel Xeon).", "Together these used 11 vCPU-minutes."]}}